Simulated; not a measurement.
{"formula": "SrAg2ZrF8", "space_group": "Pmmm", "property": "band gap", "method": {"name": "HSE06, without phonons or spin–orbit coupling, but for the values that name the coupling", "program": "dft", "known_error": "In our tests on ten ionic halides to which it gave 4 to 6 eV, HSE06 was 1.1 to 2.6 eV narrower than the measured band gap."}, "notes": ["Coordinates of k are in the reciprocal axes of the conventional cell."], "values": {"band_gap_eV": 4.49, "gap_type": "indirect", "valence_top_at": "zone-boundary point k = (0.5, 0, 0.5)", "conduction_bottom_at": "Γ", "least_direct_gap_eV": 4.53, "least_direct_gap_at": "Γ", "band_gap_with_spin_orbit_eV": 4.41}, "structure": {"cell": {"a": 3.824, "b": 5.863, "c": 7.816}, "sites": [["Ag", "2q", 0, 0, 0.2437], ["Sr", "1f", 0.5, 0.5, 0], ["Zr", "1h", 0.5, 0.5, 0.5], ["F", "2m", 0, 0.2518, 0], ["F", "2n", 0, 0.3037, 0.5], ["F", "4v", 0.5, 0.285, 0.2909]], "relaxed_in": "r²SCAN", "starting_structure": "a calculated one from the Alexandria database"}, "ground_state": {"method": "r²SCAN", "program": "dft", "energy_above_hull_meV_per_atom": 70, "band_gap_eV": 2.94, "magnetic_order": "none"}, "notes_on_the_results": {"notes": ["The gap with spin–orbit coupling is HSE06's, less the 0.08 eV that the coupling takes from the gap in r²SCAN on this structure."]}, "run_times": {"this_property": ["HSE06 single point with band energies (12 atoms, 72 k-points, bands at 4 k-points): 24 s on 16 vCPUs (AMD EPYC).", "r²SCAN+SOC single point with band energies (12 atoms, 48 k-points, with a search for the band edges over many further k-points): 8 s on 16 vCPUs (AMD EPYC).", "Together these used 8.5 vCPU-minutes.", "Of these, the runs added for a study of the band edges with spin–orbit coupling (methods run: r²SCAN+SOC) used 2.1 vCPU-minutes.", "A calculation may also rest on runs that weren't added for it."]}}